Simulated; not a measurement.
{"formula": "CsAg2BiS3", "space_group": "P2_1/c", "property": "refractive index and optical absorption", "method": {"name": "r²SCAN with spin–orbit coupling, by independent particles, with the shift that would give HSE06's gap without the coupling, and without excitons, local fields or phonons", "program": "dft", "known_error": "In our tests it missed 15 measured gaps of compounds of Tl, Pb or Bi by 0.4 eV on average, mostly too low, and eight refractive indices were 4% too high."}, "notes": ["Each transition is smeared by 0.1 eV, which limits how well an onset is placed.", "The remaining notes are on the crystal's structure and ground state.", "r²SCAN+rVV10 puts Cu's and Ag's filled d levels too high, so such a compound's gap is typically 0.6 to 1.1 eV too narrow, and can close.", "With spin–orbit coupling a gap in r²SCAN+rVV10 is usually too narrow, so it needn't be nearer the real one than the gap without."], "caution": "Some of these results are doubtful; see the notes after them.", "values": {"refractive_index_at_long_wavelengths": 2.9, "electronic_permittivity": 8.4, "refractive_index_at_589_nm": 3.4, "refractive_index_at_589_nm_by_polarisation": {"nearly perpendicular to the bc plane": 3.2, "along b": 3.36, "at 7° from c": 3.64}, "birefringence_at_long_wavelengths": 0.167, "birefringence_at_589_nm": 0.44, "abbe_number": null, "onset_of_direct_absorption_at_1_per_μm_eV": 1.64, "onset_above_band_gap_eV": 0.35, "onset_of_direct_absorption_at_10_per_μm_eV": 2.14, "direct_absorption_at_589_nm_per_μm": 9.2, "efficiency_of_an_ideal_solar_cell_0.5_μm_thick_by_direct_absorption_percent": 22.9}, "structure": {"cell": {"a": 13.335, "b": 8.1, "c": 6.882, "beta": 99.57}, "sites": [["Cs", "4e", 0.1765, 0.1185, 0.318], ["Ag", "4e", 0.0861, 0.7468, 0.5308], ["Ag", "4e", 0.2646, 0.6419, 0.3505], ["Bi", "4e", 0.4972, 0.1296, 0.7538], ["S", "4e", 0.0866, 0.5443, 0.2771], ["S", "4e", 0.3759, 0.6378, 0.0482], ["S", "4e", 0.3783, 0.1243, 0.0446]], "relaxed_in": "r²SCAN+rVV10", "starting_structure": "a measured one from the Crystallography Open Database"}, "ground_state": {"method": "r²SCAN+rVV10", "program": "dft", "energy_above_hull_meV_per_atom": 0, "magnetic_order": "none"}, "notes_on_the_results": {"notes": ["Every transition is moved up by 0.40 eV, which without the coupling would make the least direct gap 1.82 eV, as in HSE06. The coupling narrows r²SCAN's least direct gap by 0.44 eV, to 0.98 eV, which the shift makes 1.38 eV. It narrows r²SCAN's band gap by 0.46 eV, and the same change turns the 1.74 eV in HSE06 into 1.29 eV.", "The polarisations' onsets lie close together: their spread, from where one reaches 1 per μm to where all do, is 0.06 eV.", "Up to 8 eV, the mean ε₂, smoothed by 0.1 eV, has peaks of 8.6 at 2.9 eV and 10 at 4.7 eV.", "Light of 589 nm lies above the direct gap, so the index there is the real part of a complex one, which we haven't tested and which can change fast with the wavelength. The mean index rises by 0.0478 from 656 to 486 nm, for an Abbe number of 50.3, which doesn't count, since the crystal absorbs at or near those wavelengths.", "Sunlight (AM1.5G) offers 36.2 mA/cm² above the band gap of 1.29 eV, of which a film 500 nm thick on a mirror, with no reflection at its front, absorbs 25.3 by direct transitions. With only the radiative loss of a perfect absorber with that gap, a film's efficiency would be 22.9%.", "Without the coupling, by the same functional and shift, absorption would reach 1 per μm at 2.25 eV, which is 0.51 eV above its band gap of 1.74 eV; the spread between polarisations would be 0.17 eV; at 589 nm the absorption would be 0.31 per μm and the index 3.19; a film's efficiency would be 14.2%.", "The remaining notes are on the crystal's structure and ground state.", "The ground state's band edges weren't searched for again with spin–orbit coupling, so its gap with that may be too wide."]}, "run_times": {"this_property": ["r²SCAN single point (28 atoms, 18 k-points): 26 s on 4 vCPUs (AMD EPYC).", "r²SCAN single point (28 atoms, 60 k-points): 18 s on 16 vCPUs (AMD EPYC).", "r²SCAN single point with band energies, 2 runs (28 atoms, 18 k-points): 32 s (bands at 38 k-points) and 33 s (bands at 60 k-points) on 16 vCPUs (AMD EPYC).", "HSE06 single point with band energies (28 atoms, 16 k-points, bands at 5 k-points): 56 s on 32 vCPUs (AMD EPYC).", "r²SCAN+SOC single point with band energies (28 atoms, 18 k-points, with a search for the band edges over many further k-points): 47 s on 16 vCPUs (AMD EPYC).", "r²SCAN+SOC single point with independent-particle optics (28 atoms, 24 k-points, 192-point k-mesh for the optics, 584 bands): 12 min on 16 vCPUs (AMD EPYC).", "r²SCAN single point with independent-particle optics (28 atoms, 24 k-points, 192-point k-mesh for the optics, 292 bands): 2.2 min on 16 vCPUs (AMD EPYC).", "r²SCAN single point with independent-particle optics (28 atoms, 24 k-points, 292 bands, k·p interpolation between the k-points): 4.5 min on 4 vCPUs (AMD EPYC).", "Together these used 5.3 vCPU-hours."]}}